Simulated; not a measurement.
{"material": "amorphous Ga₂O₃", "defect": "Ca in place of Ga", "method": "These results are calculated by density functional theory, in the hybrid HSE06 unless a key names another functional. The film is modelled by 6 periodic cells, with no surface, which were chosen from 8 for a low energy and a wide gap. First the learned potential PET-MAD-S 1.6 quenched them from the melt at about 50 K/ps, with springs to keep hot anions from pairing. r²SCAN then aged each by keeping whichever of over 100 local disturbances lowered it, and r²SCAN+rVV10 relaxed it to zero stress. Plain r²SCAN then relaxed its atoms once more. Each site is a random Ga atom of a cell. The film only relaxes about the defect, and isn't melted or annealed with it, so an impurity that was there during growth may be bonded otherwise. Our plane-wave PAW DFT code relaxed each charge at fixed volume and spin, first in r²SCAN (500 eV) from distorted starts and from the neighbouring charges' structures, and then in HSE06 (450 eV) from the best of those, at the k-point (¼, ¼, ¼), with Γ too for the band edges. Spin–orbit coupling and zero-point motion are left out. Charged cells have Kumagai and Oba's correction, and vertical levels that of Gake et al., both in our own code, with the film's dielectric constants from perturbation theory in r²SCAN, at Γ in one to three of its cells.", "known_error": "In our tests, mostly on vacancies, H and main-group guests in oxides and nitrides, a site's thermodynamic level in HSE06 moved by 0.05 eV in VASP at the same structures (root mean square), by 0.2 in a cell four times as large, and by 0.2 with 60% more starts, which moved a mean of six sites by 0.1. Most hardly moved, and a few by 1 eV or more. Those starts moved HSE06's vertical levels by 0.4 eV, and formation energies in both HSE06 and r²SCAN by 0.2, apart from two sites in Si₃N₄. Where we compared them, HSE06's gaps of such cells lay from about 1.5 eV under measured ones (SiO₂ and AlN) to about 1 over (Nb₂O₅), so whether a level near an edge is in a real film's gap isn't settled.", "check_against_measurements": "In HSE06, eleven vertical levels in amorphous oxides were 0.9 eV from measured absorption, photoemission and detrapping energies (root mean square), which misses our bar of 0.6, though an absorption also has the attraction that these leave out. The error in a change was 1.2 eV, against 2.1 for predicting none. HSE06's thermodynamic levels in two silicate glasses failed against redox potentials in melts: under 80% of pairs were in order, and changes were worse than predicting none. A melt compensates each charge and these cells don't, and the errors follow the defect's charge, by about 1 eV for each unit.", "definitions": "A level is the Fermi level at which two relaxed charges are equal in energy, whatever barrier lies between them. A vertical level keeps the atoms of its first charge, and has no attraction between electron and hole. Each method's edges are its own highest filled and lowest empty levels of the same cell with nothing added. They can be tail states, and they and the film's own traps can lie on the miscoordinated atoms that a fast quench leaves. U is the level at which a charge gains an electron less that at which it loses one. It is given only at sites where every carrier is on or beside the defect, and the spin on the Ca changes in both steps with no bond between anions made or broken, so its mean needn't be the difference of the mean levels. A carrier counts as spread if under about half of it lies in a sphere of 15 atoms' volume. So small a cell can't hold a shallow, hydrogen-like state. A state with no unpaired electron is spin-restricted. Each method has its own state of each charge, which is the lowest that it found, except that one with a spread carrier has to be 0.7 eV lower to count, and one with a carrier trapped elsewhere 0.5 eV. Charges that weren't tried can be lower, as the film itself can trap further carriers. A bond is any contact within 0.45 Å of the covalent radii's sum that no third atom bridges at over 80°. Formation energies have the Fermi level at the method's own valence edge, and exchange atoms with fcc Ca and α-Ga. They leave out what the glass itself gained, where undoing the defect shows a gain. If the Ca held all the change, its formal valence would be the charge plus 3. An atom's spin or share is that in its Voronoi cell.", "charges_tried": ["0", "−1"], "site": "5 of 6", "place_angstrom": [8.71, 1.4, 6.09], "bonds_of_the_Ga_that_was_there_in_r2scan": "O at 1.84, O at 1.89, O at 1.91, O at 1.93, O at 2.00 Å", "the_host_cells_atoms_by_number_of_bonds_in_r2scan": {"Ga": {"4": 17, "5": 22, "6": 3}, "O": {"2": 1, "3": 54, "4": 8}}, "structure_before_relaxing_made_from_the_r2scan_host": {"lattice_angstrom": [[10.882, 0.037, -0.084], [0.038, 10.499, -0.013], [-0.081, -0.012, 10.532]], "positions_angstrom": {"Ga1": [6.39, 2.27, 8.42], "Ga2": [7.03, 3.82, 4.78], "Ga3": [2.25, 4.35, 4.91], "Ga4": [0.13, 8.71, 8.74], "Ga5": [3.5, 2.39, 10.21], "Ga6": [4.71, 9.32, 2.86], "Ga7": [4.74, 5.57, 3.38], "Ga8": [6.81, 8.85, 5.44], "Ga9": [7.49, 9.39, 2.06], "Ga10": [9.65, 9.71, 4.56], "Ga11": [5.75, 0.45, 0.28], "Ga12": [3.3, 2.16, 6.96], "Ga13": [9.72, 4.22, 1.78], "Ga14": [6.18, 3.78, 1.15], "Ga15": [8.01, 6.52, 3.33], "Ga16": [10.08, 4.19, 5.67], "Ga17": [5.25, 7.58, 8.38], "Ga18": [0.63, 6.13, 3.08], "Ga19": [3.73, 9.44, 6.24], "Ga20": [4.33, 2.37, 3.46], "Ga21": [3.18, 7.29, 1.44], "Ga22": [5.77, 1.2, 5.47], "Ga23": [9.52, 2.74, 8.77], "Ga24": [3.07, 5.84, 9.56], "Ga25": [6.02, 7.25, 0.77], "Ga26": [4.87, 4.76, 6.8], "Ga27": [2.9, 10.19, 8.76], "Ga28": [0.58, 1.2, -0.06], "Ga29": [8.49, 0.08, 9.2], "Ga30": [8.65, 1.69, 1.49], "Ga31": [2.4, 0.4, 1.94], "Ga32": [0.32, 1.85, 3.88], "Ga33": [8.45, 7.88, 9.49], "Ga34": [7.88, 5.08, 9.71], "Ga35": [0.38, 5.89, -0.16], "Ga36": [10.35, 8.97, 1.28], "Ga37": [7.83, 6.4, 6.58], "Ga38": [0.29, 7.05, 6.09], "Ga39": [1.63, 9.01, 3.83], "Ga40": [1.24, 3.59, 8.26], "Ga41": [2.48, 4.13, 1.76], "O42": [3.3, 8.77, 4.62], "O43": [4.2, 0.75, 2.54], "O44": [6.68, 0.57, 9.2], "O45": [1.09, 10.23, 9.18], "O46": [3.31, 4.25, 0.1], "O47": [1.93, 6.86, 0.17], "O48": [5.47, 10.03, 6.07], "O49": [6.59, 7.87, 9.62], "O50": [7.78, 3.4, 8.97], "O51": [6.71, 4.86, 6.34], "O52": [6.95, 1.89, 6.66], "O53": [4.81, 3.92, 2.36], "O54": [4.06, 1.87, 5.28], "O55": [8.02, 7.46, 4.92], "O56": [10.19, 2.4, 2.28], "O57": [9.59, 5.05, 0.06], "O58": [0.23, 2.86, 9.76], "O59": [0.67, 10.34, 1.18], "O60": [6.36, 7.61, 6.83], "O61": [7.96, 3.42, 1.56], "O62": [9.43, 1.32, -0.16], "O63": [10.18, 0.94, 4.99], "O64": [4.86, 3.08, 7.71], "O65": [0.5, 3.53, 4.64], "O66": [2.97, 9.03, 2.12], "O67": [3.84, 8.72, 7.99], "O68": [7.64, 7.46, 1.82], "O69": [0.21, 8.63, 5.06], "O70": [11.5, 7.93, 2.47], "O71": [10.33, 7.66, 10.18], "O72": [4.34, 5.92, 8.11], "O73": [3.88, 0.43, 10.1], "O74": [8.68, 3.15, 5.12], "O75": [9.2, 9.07, 8.25], "O76": [1.01, 7.71, 7.57], "O77": [4.12, 4.98, 5.07], "O78": [0.69, 4.83, 1.65], "O79": [2.37, 3.75, 6.66], "O80": [9.24, 1.18, 7.84], "O81": [6.21, 2.33, 4.04], "O82": [9.22, -0.9, 2.78], "O83": [6.7, 5.23, 3.6], "O84": [2.81, 5.82, 2.65], "O85": [6.5, 5.37, 0.25], "O86": [10.45, 3.56, 7.34], "O87": [1.27, 6.02, 4.84], "O88": [5.7, 9.27, 1.15], "O89": [4.94, 7.18, 2.47], "O90": [2.6, 3.2, 3.38], "O91": [2.5, 2.25, 8.68], "O92": [1.51, 0.41, 3.61], "O93": [8.66, 9.34, 0.27], "O94": [6.35, 9.35, 3.68], "O95": [9.68, 5.94, 6.08], "O96": [2.8, 0.35, 7.02], "O97": [7.14, 0.73, 1.64], "O98": [4.34, 7.11, -0.1], "O99": [8.36, 6.29, 8.43], "O100": [9.62, 5.59, 3.08], "O101": [5.41, 2.44, 10.53], "O102": [2.17, 1.97, 0.94], "O103": [1.34, 5.28, 8.9], "O104": [8.18, 10.11, 5.59], "Ca105": [8.71, 1.4, 6.09]}}, "gap_in_hse06_ev": 3.75, "gap_in_r2scan_ev": 2.52, "levels": [{"charges": "0/−1", "above_valence_edge_in_hse06_ev": 1.07, "below_conduction_edge_in_hse06_ev": 2.69, "above_valence_edge_in_r2scan_ev": 0.33, "notes_on_hse06": ["Here the spin changes on the atoms beside the Ca, and hardly on the Ca itself."]}], "vertical_levels": [{"from_charge": "0", "to_charge": "−1", "above_valence_edge_in_hse06_ev": 2.98, "below_conduction_edge_in_hse06_ev": 0.77}], "states_in_hse06": [{"charge": "0", "unpaired_electrons": 1, "carriers": "on or beside the defect", "lowest_of_the_charges_tried_at_fermi_levels": "below 1.07 eV", "formation_energy_in_r2scan_ev": 0.57, "bonds_of_the_added_Ca": "O at 2.12, O at 2.16, O at 2.23, O at 2.24, O at 2.30, O at 2.52 Å", "atoms_with_most_spin": [{"atom": "O80", "spin": 0.51, "from_the_added_atom_angstrom": 2.2, "bonds": "Ga at 1.85, Ga at 1.90, Ca at 2.16 Å"}, {"atom": "O52", "spin": 0.42, "from_the_added_atom_angstrom": 2.3, "bonds": "Ga at 1.85, Ga at 1.90, Ca at 2.30 Å"}], "other_minima": [{"uncorrected_energy_over_this_in_hse06_ev": -0.43, "unpaired_electrons": 1, "carriers": "some trapped elsewhere in the film"}], "unpaired_electrons_tried_in_either_method": [1], "starts": {"HSE06": 4, "r²SCAN": 13}, "largest_force_ev_per_angstrom": 0.038, "relaxed_positions_of_atoms_that_moved_over_0.15_angstrom": {"Ga1": [6.26, 2.26, 8.68], "Ga6": [4.76, 9.03, 2.98], "Ga8": [6.97, 8.85, 5.47], "Ga10": [9.8, 9.7, 4.47], "Ga11": [5.58, 0.5, 0.62], "Ga16": [10.12, 4.33, 5.57], "Ga19": [3.87, 9.49, 6.25], "Ga22": [5.84, 1.27, 5.65], "Ga23": [9.36, 2.71, 8.76], "Ga29": [8.26, 0.01, 9.42], "Ga31": [2.61, 0.35, 1.66], "Ga32": [0.63, 1.9, 3.65], "Ga39": [1.78, 9.11, 3.75], "Ga40": [1.11, 3.52, 8.17], "O42": [3.46, 8.83, 4.6], "O43": [4.4, 0.87, 2.28], "O44": [6.48, 0.54, 9.45], "O48": [5.61, 10.06, 6.12], "O50": [7.69, 3.41, 9.11], "O52": [6.98, 1.94, 6.95], "O56": [10.27, 2.46, 2.17], "O58": [0.11, 2.79, 9.64], "O63": [10.47, 0.87, 4.57], "O69": [0.41, 8.65, 5.0], "O70": [11.66, 7.93, 2.42], "O73": [3.64, 0.38, 10.3], "O74": [8.73, 3.54, 4.77], "O80": [8.74, 1.15, 7.98], "O81": [6.26, 2.35, 4.21], "O82": [9.27, -1.16, 2.75], "O86": [10.31, 3.34, 7.18], "O92": [1.84, 0.46, 3.4], "O95": [9.82, 6.01, 6.21], "O97": [7.21, 0.71, 1.77], "O104": [8.38, 10.01, 5.53], "Ca105": [8.99, 1.62, 5.89]}}, {"charge": "−1", "unpaired_electrons": 0, "lowest_of_the_charges_tried_at_fermi_levels": "above 1.07 eV", "formation_energy_in_r2scan_ev": 0.9, "correction_included_in_hse06_ev": 0.12, "bonds_of_the_added_Ca": "O at 2.15, O at 2.20, O at 2.24, O at 2.30, O at 2.37, O at 2.76 Å", "unpaired_electrons_tried_in_either_method": [0], "starts": {"HSE06": 1, "r²SCAN": 10}, "largest_force_ev_per_angstrom": 0.028, "relaxed_positions_of_atoms_that_moved_over_0.15_angstrom": {"Ga6": [4.82, 9.37, 2.73], "Ga9": [7.51, 9.26, 1.9], "Ga10": [9.51, 9.6, 4.32], "Ga14": [6.24, 3.71, 1.31], "Ga25": [5.96, 7.09, 0.72], "Ga28": [0.51, 1.21, 0.08], "Ga29": [8.54, 0.1, 9.35], "Ga30": [8.8, 1.63, 1.87], "Ga32": [0.39, 1.87, 3.68], "Ga36": [10.43, 8.84, 1.26], "O42": [3.15, 8.61, 4.79], "O48": [5.44, 10.04, 5.89], "O55": [7.93, 7.32, 4.89], "O56": [10.46, 2.61, 2.08], "O61": [8.0, 3.36, 1.75], "O62": [9.45, 1.29, 0.09], "O63": [9.69, 0.9, 3.78], "O65": [0.54, 3.23, 4.91], "O68": [7.55, 7.3, 1.67], "O70": [11.68, 7.93, 2.5], "O74": [8.75, 3.5, 4.87], "O80": [9.35, 1.11, 8.07], "O82": [9.17, -1.59, 2.7], "O85": [6.46, 5.22, 0.25], "O87": [1.1, 5.86, 4.88], "O94": [6.41, 9.2, 3.58], "O97": [7.27, 0.65, 1.72], "O101": [5.37, 2.4, 10.75], "O104": [8.26, 9.96, 5.55], "Ca105": [9.05, 1.5, 5.97]}}]}